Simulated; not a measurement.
{"formula": "Li2GeO3", "space_group": "Cmc2_1", "property": "point defect", "of": {"defect": "Mg on Li's site"}, "method": {"name": "HSE06 supercell at one k-point, with the atoms held where r²SCAN left them after a search in PBEsol, and corrected for its size", "program": "VASP 6.6.1, with our DFT code for the band gap and the permittivities, and pydefect 0.10.1 for the correction"}, "notes": ["Charges from +1 to −1 were calculated, in a supercell of 72 atoms whose images lie 9.6 Å apart. There, at one mean-value k-point, away from Γ, VASP relaxed eleven defect structures with PBEsol, and then, with r²SCAN, the best at each charge that the defect held. A relaxation stops, often at its first step in the second functional, once it is predicted to gain under 4 meV more in the first or 8 meV in the second, and that gain is counted. One that runs out of steps may have up to 50 meV left. The size correction (after Kumagai and Oba) uses a static permittivity of 5.8 to 7.5 by axis.", "This Mg has its usual valence at a charge of +1, so at −1 the last electrons may be trapped on the host's atoms beside it, or lie in its own 3s shell. Only the nearest neighbours are listed, so longer bonds may be left out.", "The remaining notes are on the crystal's structure and ground state.", "The gap in r²SCAN is typically 20 to 30% too narrow, by our tests."], "caution": "Some of these results are doubtful; see the notes after them.", "values": {"host_band_gap_eV": 5.67, "stable_charges": null, "transition_levels": [{"charges": "+1/-1", "above_valence_band_eV": null, "below_conduction_band_eV": null}]}, "structure": {"cell": {"a": 9.583, "b": 5.449, "c": 4.852}, "sites": [["Li", "8b", 0.1755, 0.158, 0], ["Ge", "4a", 0, 0.3209, 0.4912], ["O", "4a", 0, 0.3655, 0.8621], ["O", "8b", 0.1532, 0.1813, 0.3974]], "relaxed_in": "r²SCAN", "starting_structure": "a measured one from the Crystallography Open Database"}, "ground_state": {"method": "r²SCAN", "program": "our DFT code", "energy_above_hull_meV_per_atom": 5, "magnetic_order": "none"}, "notes_on_the_results": {"notes": ["VASP then ran HSE06 on three of the defect's structures and on the perfect cell, with the atoms held. Those are the states that were stable in r²SCAN or might become so, and the hybrid hasn't tested any other charge. The valence-band top is the perfect cell's highest level, moved by r²SCAN's step from its k-point to the true top, and the gap of 5.7 eV is HSE06's by our DFT code.", "As the Fermi level rises through the gap, the defect's charge seems to go from +1 to −1. (+1/−1) isn't settled: at a charge of 0, the study in r²SCAN, with self-interaction taken out, traps its electron, and the hybrid binds it less than that study does, and by under 0.6 eV if at all, on a structure from that study. Whatever that state's energy, the charges +1 and −1 cross 4.87 eV above the valence-band top and 0.80 eV below the conduction-band bottom, so the donor level is at least that deep. The charge of −1 may not be stable at all, since the state at a charge of 0 may lie lower.", "Counting from the valence-band top, the study from r²SCAN's energies, in the same gap, has (+1/0) at 4.56 eV; (0/−1) unsettled at 5.05 eV. That study's energy at a charge of 0 isn't plain r²SCAN's, whose self-interaction tends to spread a carrier. The trapped electron's energy is taken from its orbital, as calculated in the same structure without that carrier. Not all of that study's levels are settled.", "At a charge of +1, it has 4 O at 1.94 to 2.06 Å, where Li had 4 O at 1.93 to 2.13 Å. At a charge of −1, it has 4 O at 1.95 to 1.98 Å, where Li had 4 O at 1.93 to 2.13 Å, and one O atom has moved 1.0 Å away from the defect's site.", "With self-interaction taken out, the study in r²SCAN traps an electron 1.11 eV from the conduction-band bottom, at a charge of 0. Methods can differ by half an eV or more on such a carrier, even on one structure.", "At a charge of −1 the extra electrons spread widely from each of the search's usual starting structures that settled in PBEsol, whose conduction band lies too low. So four distorted starting structures were relaxed again at a k-point where that band lies 0.61 eV higher. The lowest structure that kept those electrons localised was relaxed in r²SCAN at the usual k-point, and kept them there too.", "These further numbers aren't settled. A state at a charge of 0 isn't counted, since a carrier is bound less than in r²SCAN with its self-interaction taken out. If it is counted, then by HSE06's own states, at +1, 0 and −1, the metastable (+1/0) lies 0.41 eV below the conduction-band bottom.", "HSE06 often makes so wide a gap too narrow, by a few tenths of an eV or, in the widest, by over 2 eV, so levels may lie further from one edge or both than is given, and one just inside the true gap may be missed.", "The remaining notes are on the crystal's structure and ground state.", "The crystal lies 5 meV per atom above another structure of this formula, one built by analogy with a form of Li₂SnO₃, in space group C2/c."], "on_the_method": {"known_error": "Twenty donors' levels were 0.13 eV from measured ones on average, but the eight deeper than 0.1 eV were 0.3 off and the worst 1.2."}}, "run_times": {"this_property": ["Our DFT code, r²SCAN single point (12 atoms, 96 k-points): 5 s on 4 vCPUs (Intel Xeon 6975P-C).", "Our DFT code, HSE06 single point with band energies (12 atoms, 48 k-points, bands at 3 k-points): 31 s on 16 vCPUs (AMD EPYC).", "Our DFT code, r²SCAN single point with band energies (12 atoms, 162 k-points, bands at 4 k-points): 13 s on 4 vCPUs (AMD EPYC).", "Our DFT code, r²SCAN DFPT Γ-point phonons, permittivity and Born charges with their ground state (12 atoms, 96 k-points, further k-points of its own for the field's response): 35 s on 4 vCPUs (AMD EPYC 9R45).", "pydefect, finite-size charge corrections, 20 runs: 2 to 7 s each on 4 vCPUs, summing to 49 s.", "Its runs, timed or not, include those on the perfect crystal, and the semilocal search for the defect's structures."]}}